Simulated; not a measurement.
{"formula": "CrF3", "space_group": "R-3c", "property": "relaxed structure and ground state", "method": {"name": "PBEsol", "program": "dft", "in_general": "The crystal is relaxed with density functional theory in a plane-wave PAW code, using PBEsol, a GGA functional, with spin. DFT starts from a learned potential's guess (PET-MAD or PET-OMat) where that lies near the starting structure, and from the starting structure too where the guess goes far. A few collinear magnetic orders are tried wherever a moment survives, and the relaxation keeps the starting symmetry unless such an order lowers it. All this is at 0 K, for perfectly ordered crystals, without zero-point energy, spin–orbit coupling, a Hubbard U or long-range dispersion forces."}, "structure": {"cell": {"a": 4.98, "c": 13.154}, "sites": [["Cr", "6b", 0, 0, 0], ["F", "18e", 0.3827, 0, 0.25]], "relaxed_in": "PBEsol", "starting_structure": "a measured one from the Crystallography Open Database", "before_relaxation": {"space_group": "R-3c", "cell": {"a": 4.986, "c": 13.214}, "sites": [["Cr", "6b", 0, 0, 0], ["F", "18e", 0.3847, 0, 0.25]]}}, "values": {"volume_Å3_per_atom": 11.77, "density_g_per_cm3": 3.84, "formation_energy_eV_per_atom": -2.607, "band_gap_eV": 1.63, "least_direct_gap_eV": 1.67, "magnetic_order": "antiferromagnetic", "net_spin_moment_μB_per_formula_unit": 0.0, "largest_atomic_spin_moment_μB": 2.28}, "measured": ["Measured at an unlisted temperature: a = 4.986 Å and c = 13.214 Å (Acta Crystallographica B, 2004; COD 2102652). The relaxed volume is 0.7% smaller. In the measured cell, the relaxed fractional coordinates put every atom within 0.01 Å of its measured place."], "notes_on_the_results": {"notes": ["Relaxed CrF₃: space group R-3c, 8 atoms in the primitive cell, 11.77 Å³ per atom, 3.84 g/cm³", "Neighbours: Cr has 6 F at 1.90 Å [CrF₆ octahedron]. F has 2 Cr at 1.90 Å (144° apart). The shortest Cr–Cr distance is 3.62 Å.", "Formation energy: −2.607 eV per atom, from bcc Cr (space group Im-3m) and F₂ molecules.", "Magnetism: antiferromagnetic, with no net moment. Spins are opposed in all of the Cr–Cr pairs at 3.62 Å and in none at 4.98 Å. The spins form alternating (001) layers, 2.2 Å apart. The pairs that F bridges at over 140° are Cr–F–Cr at 3.62 Å (144°), all opposed. The moments within atomic spheres, whose radii are about 0.4 of each atom's shortest bond and so grow with it, are Cr ±2.28 μB.", "This is the lowest state found from eight collinear starts. On the structure relaxed from parallel spins, rougher runs with fewer k-points give the states these energies in meV per Cr, by the share of Cr–Cr pairs that are opposed: this order (all at 3.60 Å and none at 4.93 Å), −7.2; 5/6 at 3.60 Å and 1/3 at 4.93 Å, −5.1; 2/3 at 3.60 Å and 2/3 at 4.93 Å, −4.2; 1/3 at 3.60 Å and 2/3 at 4.93 Å, −1.8; parallel, 0. With each relaxed and with the full k-points, this state lies 11.6 meV per Cr below parallel spins. In the rougher runs, another order has nearly this one's energy, and a gap in PBEsol that is about 0.4 eV narrower. The list leaves out further states, from −1.7 up.", "Band gap (PBEsol): 1.63 eV, indirect, from a point near k = (0.22, 0.22, 1.11) to Γ. The least direct gap is 1.67 eV, at the zone-boundary point k = (0, 0.5, 1). Here k is in the reciprocal axes of the conventional cell."]}, "run_times": {"this_calculation": ["The learned potential PET-OMat, first guess at the structure, which DFT may not use (8 atoms): 12 s on 4 vCPUs (Intel Xeon).", "PBEsol single point, 11 runs: from 3 s (8 atoms, 4×4×4 k-mesh, light settings) to 11 s (8 atoms, 432 k-points, spin-polarised) on 4 vCPUs, summing to 68 s.", "PBEsol relaxation, 2 runs (8 atoms, spin-polarised, 7 steps): 5 s (6×6×6 k-mesh) and 5 s (100 k-points) on 4 vCPUs (AMD EPYC).", "PBEsol relaxation (16 atoms, 64 k-points, spin-polarised, 6 steps): 8 s on 16 vCPUs (AMD EPYC).", "PBEsol single point with band energies, 2 runs (8 atoms, 432 k-points, spin-polarised): 7 s (bands at 78 k-points) and 9 s (bands at 148 k-points) on 4 vCPUs (AMD EPYC).", "Together these used 9.2 vCPU-minutes."]}}